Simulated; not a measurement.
{"formula": "Ba2MnS3F2", "space_group": "Pnma", "property": "relaxed structure and formation energy", "method": {"name": "r²SCAN", "program": "dft", "known_error": "On compounds other than oxides and halides in our tests, it missed measured formation enthalpies by 0.06 eV per atom and volumes by 1.6% on average. Its competing phases and elements may have used any of our builds. Put on one zero, their energies agreed within 0.13 meV per atom in nine of ten, but about one magnetic run in fifty ended in another state."}, "notes": ["A learned potential took the relaxation's first steps, and DFT finished it. No distortion of lower symmetry was looked for, except any that an order of spins or orbitals brings, so the crystal may be unstable against one.", "The hull is built from a list of measured and predicted phases of these elements, in the same method. Most of those were relaxed by a learned potential and then loosely by DFT, which in a few left the potential's cell as it was.", "In our tests the cohesive energies of 22 transition metals missed by 0.4 eV per atom on average, and a compound carries its elements' errors in proportion.", "A label such as S1 counts that element's sites, in the structure's order.", "Our list of phases has no other structure of this formula, so none was compared.", "r²SCAN can choose the wrong magnetic order, or give one to a crystal that really has none."], "caution": "Some of these results are doubtful; see the notes after them.", "structure": {"cell": {"a": 6.251, "b": 18.569, "c": 6.265}, "sites": [["Ba", "8d", 0.2478, 0.0798, 0.001], ["Mn", "4c", 0.3565, 0.25, 0.372], ["S", "4c", 0.2077, 0.25, 0.0462], ["S", "8d", 0.25, 0.149, 0.5016], ["F", "8d", 0.0009, 0.0011, 0.748]], "relaxed_in": "r²SCAN", "before_relaxation": {"source": "a guess, made by putting other elements into another crystal's structure, and relaxing or resizing it with learned potentials", "space_group": "Pnma", "cell": {"a": 6.167, "b": 18.888, "c": 6.287}, "sites": [["Ba", "8d", 0.2484, 0.0794, 0.003], ["Mn", "4c", 0.3354, 0.25, 0.3908], ["S", "4c", 0.1989, 0.25, 0.0621], ["S", "8d", 0.2476, 0.1465, 0.5081], ["F", "8d", 0.0003, 0.0016, 0.7487]]}}, "values": {"formation_energy_eV_per_atom": -2.422, "energy_above_hull_meV_per_atom": 76, "cohesive_energy_eV_per_atom": 4.66, "band_gap_eV": 0.2, "gap_is_direct": true, "least_direct_gap_eV": 0.2, "density_g_per_cm3": 4.24, "volume_Å3_per_atom": 22.72, "magnetic_order": "ferromagnetic", "kind_of_order_is_decided_in_this_method": false, "net_moment_μB_per_formula_unit": 3.0, "dimensions_of_bonding": 3, "is_polar": false, "nearest_neighbours_Å": {"Mn–S": 2.15, "Ba–F": 2.65}, "neighbours": {"Ba": "4 F (1 at 2.65, 1 at 2.66 and 2 at 2.67 Å) and 5 S at 3.18 to 3.39 Å", "Mn": "4 S (2 at 2.15, 1 at 2.24 and 1 at 2.25 Å) [MnS₄ tetrahedron, angles 102 to 128°]", "S1": "2 Mn at 2.24 and 2.25 Å (101° apart) and 2 Ba at 3.18 Å", "S2": "1 Mn at 2.15 Å and 4 Ba (1 at 3.37, 1 at 3.38 and 2 at 3.39 Å)", "F": "4 Ba (1 at 2.65, 1 at 2.66 and 2 at 2.67 Å)"}, "shortest_distances_of_other_pairs_Å": {"Mn–Mn": 3.48, "Ba–Mn": 3.98}, "lowest_mixture_of_other_formulas": [{"formula": "BaMnS3", "space_group": "Pnma", "share_of_atoms": 0.625, "formation_energy_eV_per_atom": -1.486, "structure_is_from": "OQMD"}, {"formula": "BaF2", "space_group": "Fm-3m", "share_of_atoms": 0.375, "formation_energy_eV_per_atom": -4.183, "structure_is_from": "the Materials Project"}], "energy_above_that_mixture_meV_per_atom": 76}, "notes_on_the_results": {"notes": ["Through its 5 S and 4 F, Ba shares faces with 4 Ba, edges with 4 Ba and 2 Mn, and corners with 5 Ba and 2 Mn. Through its 4 S, Mn shares edges with 4 Ba, and corners with 4 Ba and 2 Mn (Mn–S–Mn 101°).", "The formation energy is relative to bcc Ba, antiferromagnetic δ-Mn (lower in r²SCAN than its usual form), orthorhombic S₈ and F₂ molecules.", "The relaxed crystal is itself among the listed phases, one built by analogy with a form of Ba₂SnS₃F₂.", "The magnetic order is undecided, since the lowest states are too close to rank with confidence.", "The band gap is direct, at Γ. Both edges of the gap belong to the majority spin. The valence bands are as high at the zone-boundary point k = (0, 0.5, 0.5), to within 0.01 eV. Here k is in the reciprocal axes of the conventional cell.", "Without a U, the gap in r²SCAN of a compound with moments on an open d shell can be several times too narrow."]}, "run_times": {"relaxation_and_ground_state": ["The learned potential PET-OMat, first guess at the structure, which DFT may not use (32 atoms): 11 s on 4 vCPUs (AMD EPYC).", "r²SCAN single point, 2 runs (32 atoms): 38 s (32 k-points, light settings) and 47 s (12 k-points, spin-polarised) on 4 vCPUs (AMD EPYC).", "r²SCAN single point, 27 runs (spin-polarised): from 19 s (32 atoms, 32 k-points, light settings) to 2.7 min (128 atoms, 18 k-points) on 16 vCPUs, summing to 19 min.", "r²SCAN relaxation, 2 runs (spin-polarised): 84 s (32 atoms, 50 k-points, 8 steps) and 3.9 min (128 atoms, 15 k-points, 4 steps) on 16 vCPUs (AMD EPYC).", "r²SCAN single point with band energies, 2 runs (32 atoms, 72 k-points, spin-polarised): 52 s (bands at 8 k-points) and 74 s (bands at 42 k-points) on 16 vCPUs (AMD EPYC).", "Together these used 7.2 vCPU-hours."]}}